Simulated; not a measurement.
{"formula": "AgCuS", "space_group": "Cmcm", "property": "point defect", "of": {"defect": "Cu vacancy"}, "method": {"name": "r²SCAN supercell at one k-point, searched from several starting structures in PBEsol, corrected for its size, and set against HSE06's band edges", "program": "VASP 6.6.1, with our DFT code for the band edges and the permittivity, and pydefect 0.10.1 for the correction"}, "notes": ["Aligned by the mean electrostatic potential, HSE06's valence-band top lies 0.65 eV below r²SCAN's, and its conduction-band bottom 0.04 eV below r²SCAN's, whose gap is 0.42 eV with the supercell's settings. Unless it is said below, a deep level stays put while those edges move, so its depth changes by that edge's shift.", "The remaining notes are on the crystal's structure and ground state.", "r²SCAN puts Cu's and Ag's filled d levels too high, so such a compound's gap is typically 0.6 to 1.1 eV too narrow, and can close."], "caution": "Some of these results are doubtful; see the notes after them.", "structure": {"cell": {"a": 3.93, "b": 6.767, "c": 8.273}, "sites": [["Ag", "4a", 0, 0, 0], ["Cu", "4c", 0, 0.4708, 0.25], ["S", "4c", 0, 0.8072, 0.25]], "relaxed_in": "r²SCAN", "starting_structure": "a measured one from the Crystallography Open Database"}, "values": {"host_band_gap_eV": 1.02, "stable_charges": [0, -1], "transition_levels": [{"charges": "0/-1", "above_valence_band_eV": 0.04, "below_conduction_band_eV": 0.98, "kind": "shallow acceptor"}], "formation_energy_with_fermi_level_at_valence_band_top_eV": {"0": 0.41, "-1": 0.46}, "formation_energy_with_fermi_level_in_mid_gap_eV": -0.05, "growth_for_these_energies": {"favours_the_defect": "most", "chemical_potentials_from_elements_at_0_K_eV": {"Cu": -0.21}, "in_equilibrium_with": ["the phases into which the crystal would decompose, in its place", "elemental Ag", "solid Ag₂S from the Materials Project", "solid CuS from our own calculations"]}, "opposite_growth": {"chemical_potentials_from_elements_at_0_K_eV": {"Cu": -0.17}, "in_equilibrium_with": ["the phases into which the crystal would decompose, in its place", "solid Cu₃S₂ (structure by analogy)", "solid CuS from our own calculations"], "adds_to_formation_energy_eV": 0.05}}, "ground_state": {"method": "r²SCAN", "program": "our DFT code", "energy_above_hull_meV_per_atom": 17, "magnetic_order": "none"}, "notes_on_the_results": {"notes": ["Charges from +1 to −1 were calculated, in a supercell of 48 atoms whose images lie 10.4 Å apart. There, at one mean-value k-point, away from Γ, VASP relaxed six defect structures with PBEsol, and then, with r²SCAN, the best at each charge that the defect held. A relaxation stops, often at its first step in the second functional, once it is predicted to gain under 4 meV more in the first or 8 meV in the second, and that gain is counted. One that runs out of steps may have up to 50 meV left. The size correction (after Kumagai and Oba) uses a static permittivity of 11.0 to 13.0 by axis, from our DFT code's perturbation theory with r²SCAN. That functional gives this crystal a direct gap of only 0.43 eV, so the permittivity is a rough one, from a coarse k-mesh that avoids the points of high symmetry.", "The level (0/−1) is shallow: no deeper state of its hole was found by a search that began in PBEsol, and a hydrogen-like model with a calculated band mass of 0.48 free-electron masses binds it by roughly 0.045 eV.", "At a charge of −1, its 3 nearest S (at first 2.26 Å away) move about 0.05 Å inwards.", "These energies put the crystal 17 meV per atom above its competing phases of other formulas, which is within the functional's error, so it is taken as level with them, which narrows the chemical potentials' range or fixes them.", "With the Fermi level less than 0.56 eV below the conduction-band bottom its energy is below zero, so it would form until it had pushed the Fermi level back.", "Another form of this crystal is 1 meV per atom lower, so this one may be unstable to a distortion that this supercell can't hold.", "The remaining notes are on the crystal's structure and ground state.", "The crystal's relaxation began in space group Cmc2_1 with 6 atoms in the primitive cell, and ended within 0.03 Å of the higher symmetry of space group Cmcm."], "on_the_method": {"known_error": "This sort of defect wasn't checked systematically, but donors' levels deeper than 0.1 eV were 0.4 eV from measured ones on average, and anion vacancies' 0.6 eV; formation energies were 0.5 eV off for Schottky and Frenkel pairs, nearly all in halides, and a like calculation of neutral oxygen vacancies was 0.8 eV off."}}, "run_times": {"this_property": ["Our DFT code, r²SCAN single point, 2 runs (6 atoms): 13 s (108 k-points) and 27 s (384 k-points) on 4 vCPUs (Intel Xeon).", "Our DFT code, HSE06 single point with band energies (6 atoms, 144 k-points, bands at 4 k-points): 51 s on 16 vCPUs (Intel Xeon).", "Our DFT code, r²SCAN single point with band energies (6 atoms, 180 k-points, bands at 4 k-points): 16 s on 4 vCPUs (Intel Xeon).", "Our DFT code, r²SCAN DFPT permittivity and Born charges with their ground state (6 atoms, 108 k-points): 10 min on 4 vCPUs (Intel Xeon).", "Our DFT code, r²SCAN DFPT Γ-point phonons with their ground state (6 atoms, 108 k-points): 4.6 min on 16 vCPUs (Intel Xeon).", "pydefect, finite-size charge corrections, 5 runs: 2 s each on 4 vCPUs (AMD EPYC), summing to 10 s.", "Its runs, timed or not, include those on the perfect crystal, and any on an element, but not those behind its hull of competing phases."]}}